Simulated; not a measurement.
{"formula": "KSr(CO3)F", "space_group": "P-6m2", "property": "elastic stiffness", "method": {"name": "r²SCAN, from the stresses under strains of about 1% with the atoms relaxed, at 0 K", "program": "dft", "known_error": "In our tests of r²SCAN on semiconductors and insulators without moments, the bulk modulus was typically 6% from the measured one (167 crystals), and the shear modulus 4%, mostly too high (57)."}, "notes": ["The constants are the independent ones, in Voigt's notation, with x along a and y in the plane of a and b.", "The first three moduli are a polycrystal's, as Hill's means of Reuss's and Voigt's bounds, and they give the sound speeds and the Debye temperature. The hydrostatic bulk modulus is a single crystal's, in the limit of zero pressure. The minimum conductivity is Cahill's estimate of what vibrations alone would carry in the same solid fully disordered, at high temperature, and isn't the crystal's.", "An elastically stable crystal can still have unstable vibrations.", "The remaining notes are on the crystal's structure and ground state.", "The gap in r²SCAN is typically 20 to 30% too narrow, by our tests."], "structure": {"cell": {"a": 5.247, "c": 4.71}, "sites": [["K", "1a", 0, 0, 0], ["Sr", "1d", "1/3", "2/3", 0.5], ["C", "1f", "2/3", "1/3", 0.5], ["O", "3k", 0.8086, 0.1914, 0.5], ["F", "1c", "1/3", "2/3", 0]], "relaxed_in": "r²SCAN", "starting_structure": "a measured one from the Crystallography Open Database"}, "values": {"bulk_modulus_GPa": 49.9, "shear_modulus_GPa": 23.8, "young_modulus_GPa": 61.7, "poisson_ratio": 0.29, "elastically_stable": true, "elastic_constants_GPa": {"C11": 91.2, "C12": 41.4, "C13": 18.9, "C33": 109, "C44": 16.1}, "density_g_per_cm3": 3.04, "hydrostatic_bulk_modulus_GPa": 49.9, "bulk_modulus_bounds_GPa": [49.9, 49.9], "shear_modulus_bounds_GPa": [22.1, 25.5], "universal_anisotropy_index": 0.77, "bulk_over_shear_modulus": 2.09, "young_moduli_along_x_y_z_GPa": [71.4, 71.4, 103], "linear_compressibilities_along_x_y_z_per_TPa": [6.55, 6.55, 6.93], "longitudinal_sound_speed_km_per_s": 5.18, "transverse_sound_speed_km_per_s": 2.8, "mean_sound_speed_km_per_s": 3.12, "debye_temperature_K": 369, "minimum_lattice_thermal_conductivity_W_per_m_K": 0.94}, "ground_state": {"method": "r²SCAN", "program": "dft", "energy_above_hull_meV_per_atom": 8, "magnetic_order": "none"}, "run_times": {"this_property": ["r²SCAN relaxation in a fixed cell for the elastic constants, 3 runs (7 atoms, 6×6×6 k-mesh, 2 steps): 10 to 12 s each on 4 vCPUs (AMD EPYC), summing to 34 s.", "r²SCAN relaxation in a fixed cell for the elastic constants, 2 runs (7 atoms, 6×6×6 k-mesh, 6 steps): 12 to 14 s each on 16 vCPUs (AMD EPYC).", "Together these used 9.2 vCPU-minutes."]}}